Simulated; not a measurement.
{"formula": "KBe2ScCl8", "space_group": "R-3", "property": "band gap", "method": {"name": "HSE06, without phonons or spin–orbit coupling, but for the values that name the coupling", "program": "dft"}, "notes": ["HSE06's band edges were sought on its k-mesh, at points where the ground state's bands lie at or near their edges, and where its own levels pointed to a narrower gap. So a place that symmetry doesn't fix is usually taken from those bands, and is only rough.", "Coordinates of k are in the reciprocal axes of the conventional cell."], "values": {"band_gap_eV": 4.36, "gap_type": "indirect", "valence_top_at": "near k = (0.33, 0.34, 0.18)", "conduction_bottom_at": "zone-boundary point k = (0, 0.5, 1)", "least_direct_gap_eV": 4.39, "least_direct_gap_at": "near k = (0.65, −0.39, 0.77)", "band_gap_with_spin_orbit_eV": 4.36}, "structure": {"cell": {"a": 5.987, "c": 26.21}, "sites": [["K", "3a", 0, 0, 0], ["Be", "6c", 0, 0, 0.2497], ["Sc", "3b", 0, 0, 0.5], ["Cl", "6c", 0, 0, 0.3233], ["Cl", "18f", 0.0089, 0.3434, 0.8891]], "relaxed_in": "r²SCAN+rVV10", "starting_structure": "a calculated one from the Alexandria database"}, "ground_state": {"method": "r²SCAN+rVV10", "program": "dft", "energy_above_hull_meV_per_atom": 38, "band_gap_eV": 3.23, "magnetic_order": "none"}, "notes_on_the_results": {"notes": ["Spin–orbit coupling doesn't change the gap in r²SCAN on this structure, and so is taken not to change HSE06's."], "on_the_method": {"known_error": "In our tests on ten ionic halides to which it gave 4 to 6 eV, HSE06 was 1.1 to 2.6 eV narrower than the measured band gap."}}, "run_times": {"this_property": ["HSE06 single point with band energies (12 atoms, 25 k-points, bands at 5 k-points): 26 s on 16 vCPUs (Intel Xeon).", "r²SCAN single point, 2 runs (12 atoms): 8 s (32 k-points) and 28 s (196 k-points) on 4 vCPUs (Intel Xeon).", "r²SCAN single point with band energies, 3 runs (12 atoms, 32 k-points): from 11 s (bands at 52 k-points) to 14 s (bands at 30 k-points) on 4 vCPUs (Intel Xeon), summing to 38 s.", "r²SCAN+SOC single point with band energies (12 atoms, 32 k-points, with a search for the band edges over many further k-points): 3 s on 16 vCPUs (AMD EPYC).", "Together these used 13 vCPU-minutes.", "Of these, the runs added for a study of the band edges with spin–orbit coupling (methods run: r²SCAN, r²SCAN+SOC) used 5.7 vCPU-minutes.", "A calculation may also rest on runs that weren't added for it."]}}